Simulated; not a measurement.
{"formula": "Na2LiTiCl6", "space_group": "P1", "property": "magnetic ground state among collinear orders", "method": {"name": "r²SCAN+U (U = 1.4 eV on Ti)", "program": "dft", "known_error": "On oxides and halides with a U in our tests, it told rightly whether a magnet has a net moment or is an antiferromagnet in 158 of 184, missed measured ordered moments by 0.3 μB on average, and gave an order to 10 of 11 that really have none. Its competing phases and elements may have used any of our builds. Put on one zero, their energies agreed within 0.13 meV per atom in nine of ten, but about one magnetic run in fifty ended in another state."}, "notes": ["The moments are spins alone, and a site's is that within a sphere whose radius is about 0.4 of its atom's shortest bond.", "In our tests on five chlorides and bromides, the gap in r²SCAN with a U was up to 1.5 eV too narrow.", "A U can give moments to a compound with one d electron that really has none, as it does the metal SrVO₃, and VO₂, whose ions really pair.", "With a U, an order of the d orbitals can distort a crystal far more than it really does."], "caution": "Some of these results are doubtful; see the notes after them.", "values": {"magnetic_order": "ferromagnetic", "kind_of_order_is_decided_in_this_method": false, "net_moment_μB_per_formula_unit": 1.0, "magnetisation_T": 0.052, "site_moments_μB": {"Ti": 0.84}, "list_of_orders": [{"order": "parallel spins", "energy_meV_per_magnetic_atom": 0}, {"order": "spins opposed in half of the Ti–Ti pairs at 6.67 Å and all at 6.98 Å", "energy_meV_per_magnetic_atom": 0.1}, {"order": "spins opposed in half of the Ti–Ti pairs at 6.67 Å and none at 6.98 Å", "energy_meV_per_magnetic_atom": 0.1}, {"order": "spins opposed in none of the Ti–Ti pairs at 6.67 Å and all at 6.98 Å", "energy_meV_per_magnetic_atom": 0.2}, {"order": "spins opposed in all of the Ti–Ti pairs at 6.67 Å and all at 6.98 Å", "energy_meV_per_magnetic_atom": 0.3}]}, "structure": {"cell": {"a": 6.665, "b": 6.669, "c": 6.976, "alpha": 61.63, "beta": 61.74, "gamma": 60.23}, "sites": [["Na", "1a", 0, 0, 0], ["Na", "1a", 0.494, 0.4877, 0.5257], ["Li", "1a", 0.2117, 0.2064, 0.3727], ["Ti", "1a", 0.6978, 0.6951, 0.9085], ["Cl", "1a", 0.0478, 0.822, 0.6763], ["Cl", "1a", 0.3412, 0.5715, 0.1624], ["Cl", "1a", 0.4469, 0.0485, 0.6754], ["Cl", "1a", 0.5708, 0.9232, 0.1641], ["Cl", "1a", 0.8286, 0.4488, 0.6753], ["Cl", "1a", 0.9264, 0.3367, 0.1665]], "relaxed_in": "r²SCAN+U (U = 1.4 eV on Ti)", "starting_structure": "a calculated one from the Alexandria database"}, "ground_state": {"method": "r²SCAN+U", "program": "dft", "energy_above_hull_meV_per_atom": 13}, "notes_on_the_results": {"notes": ["By their coarse meshes of k-points, the list's energies can be several meV off.", "The lowest orders that were compared lie within 1 meV per magnetic atom of each other, so in this method the crystal would order only below about 10 K, if at all, unless other pairs of spins couple more strongly.", "The crystal's structure is within 0.1 Å of space group R3.", "The crystal's relaxation began in space group R3 with 10 atoms in the primitive cell, and didn't keep that symmetry.", "The magnetic order is undecided, since the lowest states are too close to rank with confidence. One of them has opposed spins and no net moment, and the values are for another.", "This is the lowest state found from nine collinear starts. The list's distances and energies, per Ti, are from rougher runs with fewer k-points, on the structure relaxed from parallel spins. With the full k-points, and relaxed only where that promised a gain, the best other state lies 0.1 meV per Ti higher. The gap depends on the order: in r²SCAN+U and on the same k-points, another state, with opposed spins and no net moment, has a gap that is 0.08 eV wider. The list leaves out further states, from +0.4 up.", "The electrons with a U may settle in several states, and this is the lowest that a search found in this cell. The orbitals with a U have less symmetry than the starting structure, and the atoms were free to follow. A run that starts from free atoms' orbitals, with high parallel spins, ends instead in a metal. That lies 44 meV per atom above the lowest state that a search of the orbitals finds, with both on a starting guess that a learned potential had relaxed and DFT hadn't."]}}